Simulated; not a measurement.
{"step": "NHN* → N2* + H*", "face": "β-Mo₂N(001)", "about": "Part of a network of reactions for the thermal atomic layer deposition of Mo2N on itself. The slab was cut from the crystal at rev-vdW-DF2's lattice (a = 4.244, c = 7.987 Å), and is 10.3 Å thick, with its lowest 67% of atoms held and Mo and N outermost. In rev-vdW-DF2 it had the lowest surface energy of 12 endings with the film's own formula, of 8 low-index faces that aren't polar, each in its smallest cell. In rev-vdW-DF2's tests of this slab with Cl, CO and an adatom, a finer k-mesh than the energies' moved an energy of adsorption by up to 0.03 eV (1.3%), a wider cell (where the site was the same) by 0.01 eV (0.4%), and more held layers by 0.01 eV (0.6%), where the percentages are of those energies' mean size. In rev-vdW-DF2 3.5% of the bulk crystal's phonon modes are imaginary, down to 125i cm⁻¹, so it may distort, though this slab didn't. By that functional's static energies this ending would take up more N wherever the film is stable, so a lone fragment here binds to a face that would probably be partly covered. Vibrations are taken on a rigid slab, so by the reduced mass the stretch of a bond to one of its N, other than H's, can be a quarter or more too low. The film is taken to be this form of the crystal, though it may grow in another, or be amorphous.", "method": "Plane-wave PAW DFT in our DFT code. rev-vdW-DF2 made the structures and vibrations, from starts that learned potentials proposed, and r²SCAN+rVV10, optB88-vdW and RPBE are single points on those structures. optB88-vdW is close kin to rev-vdW-DF2, so their agreement shows little, and RPBE has no dispersion, so it binds large fragments too weakly. A star marks what is adsorbed. Each fragment is alone in its cell on a clean face, where a film that grows is crowded and rough. Energies are electronic, with no zero-point energy unless they say so. The slab is Mo72N36, with its lowest 72 atoms held, in a cell of 1.08 nm² by 25 Å, with a dipole correction. Its k-mesh is 2×2 shifted for structures and 3×3 shifted for energies, which are extrapolated from a Gaussian smearing of 0.2 eV. Each energy had a search for lower electronic states. rev-vdW-DF2's also tested for a magnet, and the other methods have spin only where it found one. Wavenumbers are with the slab held still, so by the reduced mass the stretch of a bond to one of its atoms is too low, by up to about half where that atom is much the lighter. Reactants and products are each at their lowest found, and apart, from runs that aren't among those timed here. Atoms count as bonded within 1.22 times the sum of their covalent radii plus 0.1 Å, and hollows of different stacking aren't told apart.", "search": "The learned potential PET-MAD began 18 scans and 40 guesses with the bonds half made, and refined the lowest, which it also tried at 24 other places. Another learned potential climbed from 32 copies of the lowest tops. DFT tried 2 of the lowest paths, and a lower one may exist. Moves between sites and conformers are taken to be faster than the step. One calculator jumped between all these structures, which is the likely cause of any warning on its trajectory's energy.", "known_errors": ["Against 15 barriers of small molecules on Ru, Rh, Ir and NiAl, derived from measurements (three are those of functionals that match molecular beams, one of them RPBE), the mean absolute error was 0.41 eV (46% of the mean size) in rev-vdW-DF2, 0.50 (55%) in r²SCAN+rVV10, 0.35 (39%) in optB88-vdW and 0.16 (18%) in RPBE. On average rev-vdW-DF2 put the 7 from the gas 0.56 eV (77%) too low, the 5 splittings on the surface 0.29 eV (31%) too low and the 3 recombinations 0.28 eV (22%) too high. In rev-vdW-DF2, 29 differences between them of over 0.2 eV (0.87 on average) were 58% off, and 86% had the right sign. So rev-vdW-DF2 missed our pass mark (0.2 eV and 25%, with differences under 50% off and 85% right in sign). RPBE met it. Trends between faces are barely tested. No measured case had a halogen, a precursor or a large ligand, or was on Mo or a silicide.", "A random 162 steps were searched again on PET-MAD alone, about three times as hard and from another seed. In rev-vdW-DF2 its top was over 0.1 eV lower (about 14% of a typical barrier) in 24, and that much higher in 11. Only 10 of the lower ones were converged saddles that lead to the products, and those were at most 0.5 eV lower.", "As a test of the program alone, VASP made r²SCAN+rVV10 single points on the same structures for 1099 steps of smaller fragments without spin. Its barriers differed from our DFT code's by a mean 0.004 eV (0.6% of their mean size), and by at most 0.03."], "outcome": "The top is a saddle that was converged on DFT's forces, with a negative curvature along its mode. DFT relaxations from its two sides gave the structures before and after it. Those could stop at 0.05 eV/Å, so either may be a shelf and no true minimum.", "top_above_the_reactants_eV": {"rev-vdW-DF2": 0.92, "r²SCAN+rVV10": 0.96, "optB88-vdW": 0.93, "RPBE": 0.94, "range": "0.04 eV, 4% of their mean size (0.04 eV without RPBE)"}, "reaction_energy_eV": {"rev-vdW-DF2": -0.25, "r²SCAN+rVV10": -0.23, "optB88-vdW": -0.2, "RPBE": -0.2, "range": "0.05 eV, 23% of their mean size (0.05 eV without RPBE)", "signs": "agree"}, "rates": {"about": "By transition-state theory, at kT/h over the highest in free energy of the top and the two sides, with no tunnelling, diffusion or count of equivalent paths. Where two fragments meet, a constant is per site, and is to be multiplied by both coverages. The adsorbate's atoms vibrate harmonically on a rigid slab, with imaginary modes and those under 50 cm⁻¹ raised to that, which understates the entropy of what is loosely bound.", "°C": [200, 300, 400], "forward": {"rev-vdW-DF2_zero_point_change_to_the_top_eV": -0.17, "rev-vdW-DF2_prefactor_over_the_top_at_300_°C_per_s": "1.2e+13", "log10_rate_constant_per_s": {"rev-vdW-DF2": [5.0, 6.5, 7.5], "r²SCAN+rVV10": [4.5, 6.1, 7.2], "optB88-vdW": [4.8, 6.3, 7.4], "RPBE": [4.8, 6.3, 7.4], "range": [0.5, 0.4, 0.3], "range_without_RPBE": [0.5, 0.4, 0.3]}}, "backward": {"rev-vdW-DF2_zero_point_change_to_the_top_eV": 0.01, "rev-vdW-DF2_prefactor_over_the_top_at_300_°C_per_s": "9.5e+12", "log10_rate_constant_per_s": {"rev-vdW-DF2": [0.4, 2.6, 4.2], "r²SCAN+rVV10": [0.1, 2.4, 4.0], "optB88-vdW": [0.7, 2.9, 4.4], "RPBE": [0.7, 2.9, 4.4], "range": [0.6, 0.5, 0.4], "range_without_RPBE": [0.6, 0.5, 0.4]}}}, "in_rev-vdW-DF2": {"apart": {"NHN*": "N to 2 Mo (×2)", "H*": "H to 4 Mo", "N2*": "N to 2 Mo (×2)"}, "along_the_path": {"before": {"eV_against_the_top_on_the_structures_mesh": -0.91, "parting_N2–H3_Å": 1.03, "bonded": "N to 2 Mo (×2)"}, "top": {"eV_against_the_top_on_the_structures_mesh": 0.0, "parting_N2–H3_Å": 1.5, "bonded": "N to 2 Mo (×2); H to 1 Mo"}, "after": {"eV_against_the_top_on_the_structures_mesh": -1.13, "parting_N2–H3_Å": 3.85, "bonded": "N to 2 Mo (×2); H to 4 Mo"}}, "at_the_top": {"bonds_to_the_slab_Å": {"N1–Mo(s)": [2.09, 2.09], "N2–Mo(s)": [2.06, 2.3], "H3–Mo(s)": [1.81]}, "own_bonds_Å": {"N1–N2": 1.31}, "bader_charge_e": -1.25, "bader_charges_e": {"N1": -0.64, "N2": -0.56, "H3": -0.04}, "work_function_eV": {"clean": 4.15, "with_it": 4.44}, "d_band_centre_of_the_bonded_atoms_when_clean_eV": -0.3, "largest_move_of_a_slab_atom_Å": 0.13, "wavenumbers_cm-1": "1148i 281 313 394 479 532 832 1075 1505", "structure_Å": "N1 0.00 0.00 1.11; N2 -1.30 0.12 1.16; H3 -2.07 -1.12 1.51; Mo(s) 0.76 1.38 -0.27; Mo(s) 0.70 -1.46 -0.21; Mo(s) -2.18 -1.47 -0.26; Mo(s) -2.14 1.40 -0.23"}}, "run_times": ["a search for a fragment's poses with the learned potential PET-MAD (111 atoms): 194 s on 16 vCPUs (AMD EPYC).", "a search for a step's saddles with the learned potential PET-MAD (111 atoms): 1,136 s on 16 vCPUs (Intel Xeon).", "rev-vdW-DF2 search for a saddle and its ends in our DFT code, with the learned potential PET-MAD choosing the steps (111 atoms): 1,656 s on 16 vCPUs (Intel Xeon).", "rev-vdW-DF2 relaxation of a slab in our DFT code (108 atoms): 56 s on 16 vCPUs (AMD EPYC).", "rev-vdW-DF2 single point on a slab in our DFT code, with a search for lower electronic states, 3 runs (108 to 111 atoms): 35 to 1,521 s each on 16 vCPUs (AMD EPYC, Intel Xeon).", "r²SCAN+rVV10 single point on a slab in our DFT code, with a search for lower electronic states, 2 runs (108 to 111 atoms): 332 to 631 s each on 16 vCPUs (Intel Xeon).", "optB88-vdW single point on a slab in our DFT code, with a search for lower electronic states, 2 runs (108 to 111 atoms): 73 to 247 s each on 16 vCPUs (AMD EPYC, Intel Xeon).", "RPBE single point on a slab in our DFT code, with a search for lower electronic states, 2 runs (108 to 111 atoms): 79 to 180 s each on 16 vCPUs (Intel Xeon).", "searches for saddles and their ends with a learned potential, and not DFT (111 atoms): 23 s on one shared H100.", "rev-vdW-DF2 force constants of an adsorbate by finite differences in our DFT code (111 atoms): 432 s on 16 vCPUs (AMD EPYC)."]}